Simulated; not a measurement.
{"formula": "SrCa2NpN4", "space_group": "Imma", "property": "relaxed structure and formation energy", "method": {"name": "r²SCAN", "program": "dft", "known_error": "On compounds of Pa to Cm in our tests, with or without rVV10, it missed over 50 measured formation enthalpies by 0.07 to 0.08 eV per atom and 147 volumes by 2.2% on average."}, "notes": ["A learned potential took the relaxation's first steps, and DFT finished it. No distortion of lower symmetry was looked for, except any that an order of spins or orbitals brings, so the crystal may be unstable against one.", "The values with spin–orbit coupling rest on a further run, with no atom moved and the spins started along c. All the others leave it out. With Pa to Cm we haven't tested the coupling's effect on the formation energy against measurement, and it can differ much between functionals and between programs.", "The hull is built from a list of measured and predicted phases of these elements, in the same method. Most of those were relaxed by a learned potential and then loosely by DFT, which in a few left the potential's cell as it was.", "In our tests the cohesive energies of Th to Cm missed by up to 1 eV per atom.", "A label such as Ca1 counts that element's sites, in the structure's order.", "The formation energy is relative to fcc Sr (ferromagnetic in r²SCAN, unlike the real metal; the moments lower that metal by about 8 meV per Sr atom), fcc Ca, α-Np and N₂ molecules.", "Our list of phases has no other structure of this formula, so none was compared.", "A partly filled 5f shell has several states in r²SCAN, and a calculation can end in one that is up to 0.1 eV per atom above the lowest, with another gap and another ranking of the magnetic orders.", "The moments on neptunium are the spins alone, without the orbital moment, which opposes the spin and is usually as large or larger. The real moments on neptunium, and their order, may be quite different, or they may vanish.", "Neptunium has no stable isotope, so this crystal is radioactive.", "With spin–orbit coupling a gap in r²SCAN is usually too narrow, so it needn't be nearer the real one than the gap without.", "r²SCAN can choose the wrong magnetic order, or give one to a crystal that really has none."], "values": {"formation_energy_eV_per_atom": -1.272, "energy_above_hull_meV_per_atom": 69, "cohesive_energy_eV_per_atom": 4.96, "band_gap_eV": 1.05, "gap_is_direct": false, "least_direct_gap_eV": 1.12, "density_g_per_cm3": 6.16, "volume_Å3_per_atom": 15.54, "magnetic_order": "antiferromagnetic", "kind_of_order_is_decided_in_this_method": true, "net_moment_μB_per_formula_unit": 0.0, "formation_energy_with_spin_orbit_eV_per_atom": -1.295, "band_gap_with_spin_orbit_eV": 0.77, "dimensions_of_bonding": 3, "is_polar": false, "nearest_neighbours_Å": {"Np–N": 1.99, "Ca–N": 2.48, "Sr–N": 2.56}, "neighbours": {"Sr": "6 N (2 at 2.56 and 4 at 2.58 Å) [SrN₆ octahedron, angles 76 to 104°]", "Ca1": "6 N (4 at 2.58 and 2 at 3.03 Å) [CaN₆ octahedron, uneven bonds]", "Ca2": "6 N (2 at 2.48 and 4 at 2.50 Å) [CaN₆ octahedron, angles 76 to 104°]", "Np": "6 N (2 at 1.99 and 4 at 2.40 Å, the nearest two 180° apart) [NpN₆ octahedron, uneven bonds, angles 84 to 96°]", "N1": "1 Np at 1.99 Å, 3 Ca (2 at 2.50 and 1 at 3.03 Å) and 2 Sr at 2.58 Å", "N2": "2 Np at 2.40 Å, 3 Ca (1 at 2.48 and 2 at 2.58 Å) and 1 Sr at 2.56 Å"}, "shortest_distances_of_other_pairs_Å": {"Sr–Sr": 3.47, "Ca–Ca": 3.47, "Ca–Np": 3.47, "Sr–Ca": 3.54, "Sr–Np": 3.54, "Np–Np": 3.56}, "lowest_mixture_of_other_formulas": [{"formula": "Ca3NpN4", "space_group": "P2/c", "share_of_atoms": 0.667, "formation_energy_eV_per_atom": -1.419, "structure_is_from": "Alexandria"}, {"formula": "Sr3NpN4", "space_group": "P2/c", "share_of_atoms": 0.333, "formation_energy_eV_per_atom": -1.186, "structure_is_by_analogy": true}], "energy_above_that_mixture_meV_per_atom": 69}, "structure": {"cell": {"a": 6.946, "b": 7.121, "c": 10.053}, "sites": [["Sr", "4c", 0.25, 0.25, 0.25], ["Ca", "4a", 0, 0, 0], ["Ca", "4d", 0.25, 0.25, 0.75], ["Np", "4b", 0, 0, 0.5], ["N", "8h", 0, 0.0081, 0.6982], ["N", "8i", 0.2316, 0.25, 0.5039]], "relaxed_in": "r²SCAN", "before_relaxation": {"source": "a calculated one from the Alexandria database", "space_group": "Imma", "cell": {"a": 6.986, "b": 7.134, "c": 10.132}, "sites": [["Sr", "4c", 0.25, 0.25, 0.25], ["Ca", "4a", 0, 0, 0], ["Ca", "4d", 0.25, 0.25, 0.75], ["Np", "4b", 0, 0, 0.5], ["N", "8h", 0, 0.008, 0.699], ["N", "8i", 0.2296, 0.25, 0.5037]]}}, "notes_on_the_results": {"notes": ["Through its 6 N, Sr shares edges with 2 Sr, 6 Ca and 4 Np, and corners with 6 Ca. Through its 6 N, Ca1 shares edges with 4 Sr, 6 Ca and 2 Np, and corners with 6 Np. Through its 6 N, Ca2 shares edges with 2 Sr, 6 Ca and 4 Np, and corners with 6 Sr. Through its 6 N, Np shares edges with 4 Sr, 6 Ca and 2 Np, and corners with 6 Ca.", "Its gap is called direct or indirect in the zone of the magnetic cell, which is twice as large as the crystal's primitive cell and folds its bands. r²SCAN puts the filled 5f levels of neptunium too high and the empty ones too low, so the real gap may be much wider than r²SCAN's."]}, "run_times": {"relaxation_and_ground_state": ["The learned potential PET-OMat, first guess at the structure, which DFT may not use (16 atoms): 7 s on 4 vCPUs (Intel Xeon).", "r²SCAN single point, 8 runs: from 6 s (16 atoms, 48 k-points, light settings) to 35 s (16 atoms, 48 k-points, spin-polarised) on 4 vCPUs, summing to 2.1 min.", "r²SCAN single point, 17 runs (spin-polarised): from 20 s (32 atoms, 32 k-points, light settings) to 1.8 min (64 atoms, 12 k-points, light settings) on 16 vCPUs, summing to 14 min.", "r²SCAN relaxation (16 atoms, 72 k-points, spin-polarised, 7 steps): 40 s on 16 vCPUs (Intel Xeon).", "r²SCAN single point with band energies, 4 runs (32 atoms, spin-polarised): from 46 s (96 k-points, bands at 8 k-points) to 2.2 min (96 k-points, bands at 55 k-points) on 16 vCPUs, summing to 5.5 min.", "r²SCAN+SOC single point with band energies, 2 runs (32 atoms, 18 k-points): 3.3 min (bands at 12 k-points) and 28 min (with a search for the band edges over many further k-points) on 16 vCPUs.", "Together these used 14 vCPU-hours."]}}